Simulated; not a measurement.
{"series": "Core levels after a step on bare Cu(111): TaL₅ dissociates at its bond to L", "what_changes": "the ligand L", "about": "These values are gathered from the members' own records, and the series may have further members that aren't given here. A pair of members is compared in the methods that have both. The methods disagree on it if two put it in opposite orders, each by more than any stated margin, and it's otherwise too close to tell if one is within that margin. Signs are counted likewise. A percentage is null where the mean size is within the margin. Agreement between methods doesn't show that they're right.", "quantities": [{"quantity": "Ta 4f7/2 binding energy from the Fermi level, in eV", "methods_and_checks": ["Plane-wave PAW DFT in VASP 6.6.1, as the difference of total energies with and without a core hole, corrected on a surface for the hole's periodic images. Each functional takes the same structure, which r²SCAN+rVV10 in our DFT code relaxed, mostly from a learned potential's proposal. Each element's binding energies are tied to one measured line, so the functionals' agreement on their size shows little, and it's their changes between members that test them. The runs have a frozen core, and on our test molecules r²SCAN's 2p shifts of Al, Si, P and S were on average 6 to 7% larger than all-electron PySCF's, by up to 0.6 eV, and some metals' were off by as large a share or more. A small shift whose initial- and final-state parts nearly cancel can be off by a larger one. A member with unlike atoms of an element gives the sort that its note names. Unless the quantity names an element, that atom can be of another element from one member to the next, as the one that binds comes first. Outside metals each face has its own zero, its vacuum level, so a change of binding energy between faces includes that of their potentials, and spectra wouldn't show it as it stands. Members can differ in their site and coverage, and their own records have the known errors."], "members": [{"member": "Cl", "note": "4f7/2 of Ta in Cl4Ta, bonded to 4 Cl, and to 4 Cu of the surface; its sort is unchecked against measurements", "r²SCAN": 24.39, "RPBE": 24.16, "PBEsol": 24.12}, {"member": "NMe₂", "note": "4f7/2 of Ta in C8H24N4Ta, bonded to 4 N, and to Cu of the surface; its sort is unchecked against measurements", "r²SCAN": 25.0, "RPBE": 24.72, "PBEsol": 24.6}], "agreement": {"margin": 0.1, "all methods": {"on_each_member's_sign": {"agree": 2, "disagree": 0}, "on_each_pair's_order": {"agree": 1, "disagree": 0}}, "RPBE against r²SCAN": {"on_each_member's_sign": {"agree": 2, "disagree": 0}, "on_each_pair's_order": {"agree": 1, "disagree": 0}, "mean_difference": -0.255, "mean_absolute_difference_as_percent_of_the_mean_size": 1.0, "mean_absolute_difference_in_changes_between_members_as_percent_of_their_mean_size": 8.2}, "PBEsol against r²SCAN": {"on_each_member's_sign": {"agree": 2, "disagree": 0}, "on_each_pair's_order": {"agree": 1, "disagree": 0}, "mean_difference": -0.335, "mean_absolute_difference_as_percent_of_the_mean_size": 1.4, "mean_absolute_difference_in_changes_between_members_as_percent_of_their_mean_size": 21.3}}}, {"quantity": "shift from the substrate's own line, of a surface atom that the species has changed, in eV", "methods_and_checks": ["Plane-wave PAW DFT in VASP 6.6.1, as the difference of total energies with and without a core hole, corrected on a surface for the hole's periodic images. Each functional takes the same structure, which r²SCAN+rVV10 in our DFT code relaxed, mostly from a learned potential's proposal. Each element's binding energies are tied to one measured line, so the functionals' agreement on their size shows little, and it's their changes between members that test them. The runs have a frozen core, and on our test molecules r²SCAN's 2p shifts of Al, Si, P and S were on average 6 to 7% larger than all-electron PySCF's, by up to 0.6 eV, and some metals' were off by as large a share or more. A small shift whose initial- and final-state parts nearly cancel can be off by a larger one. A member with unlike atoms of an element gives the sort that its note names. Unless the quantity names an element, that atom can be of another element from one member to the next, as the one that binds comes first. Outside metals each face has its own zero, its vacuum level, so a change of binding energy between faces includes that of their potentials, and spectra wouldn't show it as it stands. Members can differ in their site and coverage, and their own records have the known errors."], "members": [{"member": "Cl", "note": "2p3/2 of surface Cu bonded to 9 Cu, and to Cl of the species; its sort is unchecked against measurements", "r²SCAN": -0.19, "RPBE": -0.2, "PBEsol": -0.2}, {"member": "NMe₂", "note": "2p3/2 of surface Cu bonded to 9 Cu, and to N of the species; its sort is unchecked against measurements", "r²SCAN": -0.37, "RPBE": -0.36, "PBEsol": -0.35}], "agreement": {"margin": 0.1, "all methods": {"on_each_member's_sign": {"agree": 2, "disagree": 0}, "on_each_pair's_order": {"agree": 1, "disagree": 0}}, "RPBE against r²SCAN": {"on_each_member's_sign": {"agree": 2, "disagree": 0}, "on_each_pair's_order": {"agree": 1, "disagree": 0}, "mean_difference": 0.0, "mean_absolute_difference_as_percent_of_the_mean_size": 3.6, "mean_absolute_difference_in_changes_between_members_as_percent_of_their_mean_size": 11.1}, "PBEsol against r²SCAN": {"on_each_member's_sign": {"agree": 2, "disagree": 0}, "on_each_pair's_order": {"agree": 1, "disagree": 0}, "mean_difference": 0.005, "mean_absolute_difference_as_percent_of_the_mean_size": 5.4, "mean_absolute_difference_in_changes_between_members_as_percent_of_their_mean_size": 16.7}}}]}